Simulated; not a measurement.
{"formula": "Rh4In3Al", "space_group": "P4/mmm", "property": "orbital make-up of the electronic states", "method": {"name": "r²SCAN, with Löwdin's projections of the states", "program": "our DFT code", "known_error": "In our tests on 61 crystals, our DFT code and VASP agreed within 0.05 eV on a centre and 1 point on a share nine times in ten, but another choice of orbitals often changes a share by 10 to 60% of itself, and typically moves a centre by 0.1 eV, or by 0.3 for an early metal's d and 0.7 for a metal's p."}, "notes": ["Our DFT code projects the states on free atoms' orbitals, made orthogonal by Löwdin's method, and our own script averages over energy, so counts and shares are approximate.", "A shell's centre is the mean energy of the middle 80% of its filled states, over all its element's atoms, and its marks are the means around their 10% and 90% points. Its count includes its share of the bonds, so a formally empty shell has one too.", "Energies are from the Fermi level, and states are counted down to −12 eV, or −17 for In 5s, In 5p and Al 3p. A shell may have gaps between its marks, so its centre is a mean and needn't be a level. Weight in a distant band can pull a mark far out, and the centre too.", "Densities of states are of both spins, and are converged to about 5%, except beside narrow peaks and in dips. Those at the Fermi level are averaged over about 0.1 eV, so beside a steep edge they take in its tail.", "The rest of the states lies in shells that aren't named, such as most elements' outer s, or in no orbital, as between the atoms. Most metals' empty p shells aren't projected on, so their neighbours' counts and shares take in part of that weight.", "These states are calculated without spin–orbit coupling, which would split In 5p."], "values": {"filled_shells": {"Rh 4d": {"electrons_per_atom": 8.5, "centre_eV": -2.6, "lower_mark_eV": -4.7, "upper_mark_eV": -1.2}, "In 5s": {"electrons_per_atom": 0.9, "centre_eV": -7.03, "lower_mark_eV": -9.4, "upper_mark_eV": -4.2}, "In 5p": {"electrons_per_atom": 2.0, "centre_eV": -4.24, "lower_mark_eV": -8.0, "upper_mark_eV": -1.4}, "Al 3p": {"electrons_per_atom": 2.0, "centre_eV": -4.26, "lower_mark_eV": -7.5, "upper_mark_eV": -1.5}}, "states_at_the_fermi_level_per_eV_per_atom": 0.28, "mean_states_per_eV_per_atom_in_ranges_from_the_fermi_level": {"−1.5 to 0 eV": 0.6, "−0.3 to 0 eV": 0.32, "0 to 0.3 eV": 0.28, "0 to 1.5 eV": 0.4}, "shares_at_the_fermi_level_percent": {"Rh 4d": 64, "In 5p": 20, "Al 3p": 6, "In 5s": 2, "the rest": 8}, "states_at_the_fermi_level_per_eV_per_atom_of_its_element": {"Rh 4d": 0.36, "In 5s": 0.016, "In 5p": 0.15, "Al 3p": 0.13}}, "structure": {"cell": {"a": 3.068, "c": 13.295}, "sites": [["Rh", "2g", 0, 0, 0.1314], ["Rh", "2g", 0, 0, 0.3912], ["In", "1c", 0.5, 0.5, 0], ["In", "2h", 0.5, 0.5, 0.2589], ["Al", "1d", 0.5, 0.5, 0.5]], "relaxed_in": "r²SCAN", "starting_structure": "a calculated one from the Alexandria database"}, "ground_state": {"method": "r²SCAN", "program": "our DFT code", "energy_above_hull_meV_per_atom": 16, "magnetic_order": "none"}, "notes_on_the_results": {"notes": ["Within 1.5 eV of the Fermi level the density of states, per eV and atom and averaged over about 0.1 eV, is highest (1.77) at the lower end of that range. Within 1.5 eV of the Fermi level it is lowest (0.27) at +0.15 eV."]}, "run_times": {"this_property": ["Our DFT code, r²SCAN single point with density of states (8 atoms, 432 k-points, 2,205-point k-mesh for the density of states): 47 s on 4 vCPUs (AMD EPYC)."]}}